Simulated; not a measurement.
{"formula": "SrAuF6", "space_group": "P-1", "property": "Bader charges", "method": {"name": "r²SCAN, with Bader's analysis of the density", "program": "our DFT code", "known_error": "In our tests on over 100 crystals, our DFT code's and VASP's mean charges of an element differed by 0.01 e in the median, and by about 0.3 e at most, in perchlorates, where our DFT code's match a calculation with all the electrons."}, "notes": ["Sites are numbered by element in the order of the structure's list, and are given only where an element's atoms differ by 0.05 e or more.", "A Bader charge is not an oxidation state: in a salt it's usually smaller, and in an alloy it also counts how the atoms share the space.", "Our own script averages the atoms' charges, and gives any maximum of the density on a bond between two like atoms of a non-metal or metalloid to those atoms.", "The values leave out spin–orbit coupling.", "The remaining notes are on the crystal's structure and ground state.", "r²SCAN can choose the wrong magnetic order, or give one to a crystal that really has none."], "caution": "The crystal's structure or ground state is in some doubt; see the notes after the results.", "structure": {"cell": {"a": 4.471, "b": 4.907, "c": 6.111, "alpha": 99.79, "beta": 126.61, "gamma": 83.1}, "sites": [["Sr", "1a", 0, 0, 0], ["Au", "1g", 0, 0.5, 0.5], ["F", "2i", 0.1181, 0.5644, 0.2558], ["F", "2i", 0.2821, 0.1549, 0.5413], ["F", "2i", 0.4177, 0.7561, 0.8645]], "relaxed_in": "r²SCAN", "starting_structure": "a calculated one from the Alexandria database"}, "values": {"mean_charges_e": {"Sr": 1.78, "Au": 1.88, "F": -0.61}, "charges_of_unlike_sites_e": {"F1": -0.59, "F2": -0.58, "F3": -0.66}, "mean_basin_volumes_Å3": {"Sr": 16.6, "Au": 13.1, "F": 12.7}}, "ground_state": {"method": "r²SCAN", "program": "our DFT code", "energy_above_hull_meV_per_atom": 26, "magnetic_order": "antiferromagnetic"}, "notes_on_the_results": {"notes": ["The remaining notes are on the crystal's structure and ground state.", "The crystal's relaxation moved far from the starting structure.", "Without a U, the gap in r²SCAN of a compound with moments on an open d shell can be several times too narrow."]}, "run_times": {"this_property": ["Our DFT code, r²SCAN single point with Bader charges (16 atoms, 192 k-points, spin-polarised): 24 s on 16 vCPUs (AMD EPYC)."]}}